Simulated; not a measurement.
{"formula": "Rb2Cu3FeF12", "space_group": "C2/m", "property": "relaxed structure and formation energy", "method": {"name": "r²SCAN+U (U = 2.5 eV on Fe)", "program": "dft", "known_error": "On oxides and halides with a U in our tests, it missed measured formation enthalpies by 0.03 eV per atom and volumes by 1% on average. Its competing phases and elements may have used any of our builds. Put on one zero, their energies agreed within 0.13 meV per atom in nine of ten, but about one magnetic run in fifty ended in another state."}, "notes": ["A learned potential took the relaxation's first steps, and DFT finished it. No distortion of lower symmetry was looked for, except any that an order of spins or orbitals brings, so the crystal may be unstable against one.", "The hull is built from a list of measured and predicted phases of these elements, in the same method. Most of those were relaxed by a learned potential and then loosely by DFT, which in a few left the potential's cell as it was.", "The energies of the metals with a U, and of O₂, F₂ and Cl₂, each have a shift that is fitted to measured formation enthalpies.", "In our tests on fluorides of Cr and Co, the method favoured the metal's higher valence by about 0.2 eV per metal atom, which bears on the energy above the hull.", "A label such as Cu1 counts that element's sites, in the structure's order.", "The formation energy is relative to bcc Rb, fcc Cu, Fe's fitted energy and F₂'s fitted energy.", "r²SCAN+U can choose the wrong magnetic order, or give one to a crystal that really has none."], "caution": "Some of these results are doubtful; see the notes after them.", "structure": {"cell": {"a": 12.078, "b": 7.268, "c": 7.395, "beta": 124.58}, "sites": [["Rb", "4i", 0.3837, 0, 0.6548], ["Cu", "2a", 0, 0, 0], ["Cu", "4e", 0.25, 0.25, 0], ["Fe", "2c", 0, 0, 0.5], ["F", "4i", 0.0931, 0, 0.3624], ["F", "4i", 0.3229, 0, 0.0546], ["F", "8j", 0.1186, 0.1966, 0.6916], ["F", "8j", 0.1265, 0.1903, 0.0711]], "relaxed_in": "r²SCAN+U (U = 2.5 eV on Fe)", "before_relaxation": {"source": "a guess, made by putting other elements into another crystal's structure, and relaxing or resizing it with learned potentials", "space_group": "R-3m", "cell": {"a": 7.049, "c": 18.347}, "sites": [["Rb", "6c", 0, 0, 0.3782], ["Cu", "9d", 0.5, 0, 0.5], ["Fe", "3a", 0, 0, 0], ["F", "18h", 0.131, 0.869, 0.1891], ["F", "18h", 0.1306, 0.8694, 0.9431]]}}, "values": {"formation_energy_eV_per_atom": -2.316, "energy_above_hull_meV_per_atom": 3, "band_gap_eV": 0.0, "states_at_fermi_level_per_eV_per_atom": 0.07, "unenhanced_sommerfeld_coefficient_mJ_per_K2_per_mol_of_atoms": 0.17, "density_g_per_cm3": 4.01, "volume_Å3_per_atom": 14.85, "magnetic_order": "ferrimagnetic", "kind_of_order_is_decided_in_this_method": true, "net_moment_μB_per_formula_unit": 3.0, "dimensions_of_bonding": 3, "is_polar": false, "nearest_neighbours_Å": {"Cu–F": 1.89, "Fe–F": 1.9, "Rb–F": 2.89}, "neighbours": {"Rb": "9 F at 2.89 to 3.48 Å [6 more F at 3.59 to 3.65 Å]", "Cu1": "6 F (4 at 1.90 and 2 at 2.24 Å) [CuF₆ octahedron, uneven bonds, angles 84 to 96°]", "Cu2": "6 F (2 at 1.89, 2 at 1.94 and 2 at 1.96 Å) [CuF₆ octahedron, angles 86 to 94°]", "Fe": "6 F (2 at 1.90 and 4 at 1.95 Å) [FeF₆ octahedron, angles 86 to 94°]", "F1": "1 Fe at 1.90 Å, 1 Cu at 2.24 Å (Fe–F–Cu 126°) and 1 Rb at 2.89 Å", "F2": "2 Cu at 1.96 Å (136° apart) and 2 Rb at 2.92 and 3.43 Å", "F3": "1 Cu at 1.94 Å, 1 Fe at 1.95 Å (Cu–F–Fe 141°) and 2 Rb at 3.37 and 3.48 Å", "F4": "2 Cu at 1.89 and 1.90 Å (137° apart) and 1 Rb at 3.08 Å"}, "shortest_distances_of_other_pairs_Å": {"Cu–Cu": 3.52, "Cu–Fe": 3.66}, "lowest_mixture_of_other_formulas": [{"formula": "RbCu2F6", "space_group": "Fd-3m", "share_of_atoms": 0.5, "formation_energy_eV_per_atom": -2.128, "structure_is_from": "Alexandria"}, {"formula": "RbCuFeF6", "space_group": "Pnma", "share_of_atoms": 0.5, "formation_energy_eV_per_atom": -2.51, "structure_is_by_analogy": true}], "energy_above_that_mixture_meV_per_atom": 3}, "notes_on_the_results": {"notes": ["The states at the Fermi level are averaged over about 0.1 eV. Its bands overlap so little that this average may be what gives it most of them, so they and the Sommerfeld coefficient are only rough.", "The crystal's relaxation began in space group R-3m with 18 atoms in the primitive cell, and didn't keep that symmetry.", "Through its 6 F, each Cu shares corners with 4 Cu (Cu–F–Cu 136 to 137°) and 2 Fe. Through its 6 F, Fe shares corners with 6 Cu. That count leaves out Rb.", "No other structure of this formula was found to lie lower.", "Occupations of the d shells' natural orbitals, out of 1 for each spin, with U = 2.5 eV on Fe: Fe, majority 0.99 × 4, 0.98 and minority 0.22, 0.19, 0.09 × 2, 0.07.", "The electrons with a U may settle in several states, and this is the lowest that a search found in this cell.", "Any gap is under 0.05 eV, as the valence and conduction bands touch or nearly do. They are at most 0.02 eV apart.", "The crystal comes out as a metal with its U, which suits insulators: a U favours moments, and an order of charges or orbitals that would open a gap can be missed."]}, "run_times": {"relaxation_and_ground_state": ["The learned potential PET-OMat, first guess at the structure, which DFT may not use (18 atoms): 11 s on 4 vCPUs (AMD EPYC).", "r²SCAN+U single point, 8 runs (18 atoms, spin-polarised): from 13 s (4×4×4 k-mesh, light settings) to 30 s (50 k-points) on 4 vCPUs (Intel Xeon), summing to 2.5 min.", "r²SCAN+U single point, 37 runs (spin-polarised): from 6 s (18 atoms, 4×4×4 k-mesh, light settings) to 60 s (18 atoms, 7×7×7 k-mesh) on 16 vCPUs, summing to 9.4 min.", "r²SCAN+U search for the lowest filling of the orbitals, 3 runs (18 atoms, spin-polarised, light settings): from 19 s (2×2×2 k-mesh) to 45 s (16 k-points) on 4 vCPUs (Intel Xeon), summing to 1.7 min.", "r²SCAN+U relaxation, 9 runs (spin-polarised): from 15 s (18 atoms, 162 k-points, 6 steps) to 1.9 min (18 atoms, 7×7×7 k-mesh, 3 steps) on 16 vCPUs, summing to 8.2 min.", "r²SCAN+U single point, 3 runs (18 atoms): from 15 s (4×4×4 k-mesh, light settings) to 53 s (72 k-points, light settings) on 4 vCPUs (Intel Xeon), summing to 1.9 min.", "r²SCAN+U single point with band energies, 4 runs (18 atoms, 7×7×7 k-mesh, spin-polarised): from 23 s (bands at 65 k-points) to 82 s (bands at 15 k-points) on 16 vCPUs, summing to 3.2 min.", "Together these used 6.0 vCPU-hours."]}}